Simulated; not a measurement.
{"formula": "Sr2RhIrIn4", "space_group": "Amm2", "property": "electric field gradients and quadrupole couplings", "method": {"name": "r²SCAN", "program": "dft", "known_error": "These runs use's own PAW data, which differ from the ground state's."}, "notes": ["The gradients are for atoms at rest. Vzz is the tensor's principal value of largest size. A coupling is the size of eQVzz/h, for the isotope's tabulated quadrupole moment Q (Stone, IAEA, INDC(NDS)-0833, 2021). A site's number counts its element's sites in the structure's order.", "Spin–orbit coupling is left out, which can move the gradients at and beside Ir and In. In our tests it moved some heavy elements' by next to nothing, and Bi's in Bi₂Se₃ by over half."], "caution": "Some of these results are doubtful; see the notes after them.", "values": {"sites": {"Sr1": {"Vzz_1e21_V_per_m2": 5.44, "asymmetry": 0.94, "isotope": "87Sr", "quadrupole_coupling_size_MHz": 40.1, "highest_NQR_line_MHz": 6.18}, "Sr2": {"Vzz_1e21_V_per_m2": -6.98, "asymmetry": 0.83, "isotope": "87Sr", "quadrupole_coupling_size_MHz": 51.5, "highest_NQR_line_MHz": 8.08}, "Rh": {"Vzz_1e21_V_per_m2": 5.82, "asymmetry": 0.28}, "Ir": {"Vzz_1e21_V_per_m2": 15.6, "asymmetry": 0.23, "Vzz_axis": "along c (towards a neighbouring Sr)", "isotope": "191Ir", "quadrupole_coupling_size_MHz": 308, "highest_NQR_line_MHz": 155}, "In1": {"Vzz_1e21_V_per_m2": 10.4, "asymmetry": 0.33, "isotope": "115In", "quadrupole_coupling_size_MHz": 194, "highest_NQR_line_MHz": 32.0}, "In2": {"Vzz_1e21_V_per_m2": 10.5, "asymmetry": 0.02, "isotope": "115In", "quadrupole_coupling_size_MHz": 196, "highest_NQR_line_MHz": 32.7}}}, "structure": {"cell": {"a": 7.967, "b": 4.414, "c": 11.004}, "sites": [["Sr", "2a", 0, 0, 0], ["Sr", "2b", 0.5, 0, 0.118], ["Rh", "2a", 0, 0, 0.2748], ["Ir", "2b", 0.5, 0, 0.8406], ["In", "4c", 0.1953, 0, 0.7155], ["In", "4c", 0.3035, 0, 0.4002]], "relaxed_in": "r²SCAN", "starting_structure": "a calculated one from the Open Quantum Materials Database"}, "ground_state": {"method": "r²SCAN", "program": "dft", "energy_above_hull_meV_per_atom": 1, "magnetic_order": "none"}, "notes_on_the_results": {"notes": ["By Löwdin's projections in the DFT code, Ir's d orbitals hold 8.27 electrons, and dxy + dx²−y² − (dxz + dyz)/2 − dz² is −0.13, with z along the axis of Vzz. These counts move charge from anions to cations, so they compare only between sites with like neighbours, and to about 0.03 electron. A positive imbalance makes Vzz more positive, but uneven p orbitals, which aren't counted, often outweigh it.", "The gradient at Ir is less sure than the known error says.", "At Sr1, Sr2, Rh, In1 and In2, a coarser mesh of k-points may change the gradient by up to a quarter, or by 0.04 × 10²¹ V/m² where it is small.", "Where the asymmetry is near 1, Vzz's sign and axis say little."]}, "run_times": {"this_property": ["r²SCAN single point with electric field gradients (8 atoms, 2,160 k-points): 1.7 min on 4 vCPUs (Intel Xeon).", "r²SCAN single point with electric field gradients on a coarser k-mesh as a check (8 atoms, 960 k-points): 52 s on 4 vCPUs (Intel Xeon).", "r²SCAN single point (8 atoms, 540 k-points): 55 s on 4 vCPUs (AMD EPYC).", "Together these used 14 vCPU-minutes."]}}